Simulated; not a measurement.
{"formula": "Ca5Au10Cd2", "space_group": "Cmce", "property": "Bader charges", "method": {"name": "r²SCAN, with Bader's analysis of the density", "program": "our DFT code", "known_error": "In our tests on over 100 crystals, our DFT code's and VASP's mean charges of an element differed by 0.01 e in the median, and by about 0.3 e at most, in perchlorates, where our DFT code's match a calculation with all the electrons."}, "notes": ["Sites are numbered by element in the order of the structure's list, and are given only where an element's atoms differ by 0.05 e or more.", "A Bader charge is not an oxidation state: in a salt it's usually smaller, and in an alloy it also counts how the atoms share the space.", "Our own script averages the atoms' charges, and gives any maximum of the density on a bond between two like atoms of a non-metal or metalloid to those atoms.", "Electrons between the atoms, as in an electride, count as an atom's unless the density has a maximum there.", "The values leave out spin–orbit coupling."], "structure": {"cell": {"a": 13.914, "b": 10.155, "c": 10.266}, "sites": [["Ca", "4a", 0, 0, 0], ["Ca", "8d", 0.3029, 0, 0], ["Ca", "8f", 0, 0.1925, 0.2998], ["Au", "8f", 0, 0.1023, 0.5959], ["Au", "16g", 0.1448, 0.0336, 0.7889], ["Au", "16g", 0.1453, 0.2118, 0.0116], ["Cd", "8e", 0.25, 0.2177, 0.25]], "relaxed_in": "r²SCAN", "starting_structure": "a calculated one from the Open Quantum Materials Database"}, "values": {"mean_charges_e": {"Ca": 1.44, "Au": -0.8, "Cd": 0.4}, "charges_of_unlike_sites_e": {"Ca1": 1.4, "Ca2": 1.43, "Ca3": 1.45, "Au1": -0.7, "Au2": -0.83, "Au3": -0.82}, "mean_basin_volumes_Å3": {"Ca": 13.1, "Au": 25.9, "Cd": 19.0}}, "ground_state": {"method": "r²SCAN", "program": "our DFT code", "energy_above_hull_meV_per_atom": 0, "magnetic_order": "none"}, "run_times": {"this_property": ["Our DFT code, r²SCAN single point with Bader charges (34 atoms, 128 k-points): 77 s on 16 vCPUs (Intel Xeon)."]}}